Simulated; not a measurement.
{"formula": "FeRh6Cu", "space_group": "P4/mmm", "property": "optical response and colour of a metal", "method": {"name": "r²SCAN", "program": "dft", "known_error": "In our tests on 21 metals, its reflectance near 633 nm missed the measured one by 4 percentage points in the median, but by 19 to 28 in copper, TiN and AuAl₂, and in an earlier test by 38 in VN."}, "notes": ["The spectrum is that of independent particles, without local fields or spin–orbit coupling. The free electrons' damping isn't calculated, but taken as 0.1 eV. The transitions between bands are smeared by 0.1 eV, and their lifetimes, which would smooth peaks and dips, are left out.", "A reflectance is a flat surface's at normal incidence, and the colour is that of its mirror reflection in daylight. They and ε are means over polarisations. The film is free-standing and has that mean ε, and the sunlight is AM1.5G. The sphere is far smaller than the wavelength, and a value for a range is a mean over photon energy.", "These are the figures of the magnetic order that is given, and can change much with that order. The plasma energy and colour can be far off if the moments are false.", "The lowest plasmon is taken as the first energy at which ε₁ rises through zero with an ε₂ under 2, or under 5 if that zero is sharp. The strongest peak of energy loss can lie far higher. Over 8 eV ε₁ often grazes zero, so the plasmon can be many eV wide, and another zero could have counted. Its energy hasn't been tested against measurement.", "The remaining notes are on the crystal's structure and ground state.", "r²SCAN puts the magnetic metals Cr, Fe and Co too low in energy beside many of their compounds, so one that has been made can seem unstable, most of all where that element is among its competing phases.", "r²SCAN can give a metal moments that are too large, or that the real one lacks, and can choose the wrong order."], "structure": {"cell": {"a": 3.773, "c": 7.533}, "sites": [["Fe", "1a", 0, 0, 0], ["Rh", "1c", 0.5, 0.5, 0], ["Rh", "1d", 0.5, 0.5, 0.5], ["Rh", "4i", 0, 0.5, 0.2493], ["Cu", "1b", 0, 0, 0.5]], "relaxed_in": "r²SCAN", "starting_structure": "a calculated one from the Alexandria database"}, "values": {"unscreened_plasma_energy_of_free_electrons_eV": 6.19, "least_unscreened_plasma_energy_over_polarisations_eV": 5.97, "polarisation_of_plasmon_and_onset": "none, as they are those of the mean ε", "lowest_plasmon_eV": 8.72, "interband_onset_eV": null, "reflectance_percent": {"450 nm": 73, "550 nm": 77, "633 nm": 78, "650 nm": 77}, "permittivity_at_633_nm": {"ε1": -28, "ε2": 34}, "interband_ε2": {"0.5 eV": 138, "0.75 eV": 98, "1 eV": 89, "1.25 eV": 58, "1.5 eV": 48, "2 eV": 31, "3 eV": 14, "5 eV": 4.8}, "plasmonic_quality_−ε1/ε2_at_633_nm": 0.82, "colour_CIELAB": {"L*": 90, "a*": 0, "b*": 3, "C*": 3}, "sunlight_absorbed_by_an_opaque_piece_percent": 22, "daylight_through_a_10_nm_film_percent": 13, "width_of_hyperbolic_range_eV": 0.0, "absorption_of_a_small_sphere_in_water_um2_per_um3": {"400 to 700 nm": 8.5, "700 to 1350 nm": 2.0}, "mean_interband_ε2_from_800_to_2500_nm": 81}, "ground_state": {"method": "r²SCAN", "program": "dft", "energy_above_hull_meV_per_atom": 51, "magnetic_order": "ferromagnetic"}, "notes_on_the_results": {"notes": ["The free electrons' plasma energy is 6.19 eV (6.3 across c and 6.0 along c). With the transitions between bands, the lowest plasmon lies at 8.72 eV, where the mean ε₁ rises through zero and ε₂, with the free electrons' part, is 1.8.", "The mean ε₂ of the transitions between bands is already over 1 at 0.3 eV, the lowest energy that is looked at, so no onset is given. A clear window, in which it stays under 1 just above the plasmon, is looked for only where the plasmon lies under 5 eV.", "The absorption of a small sphere of it in water has no strong, clear peak between 0.5 and 5 eV, but rises to 103 μm² per μm³ by 5 eV. The sphere's plasmon needs ε₁ near −3.5 and a small ε₂."]}, "run_times": {"this_property": ["r²SCAN single point with independent-particle optics (8 atoms, 784 k-points, 196-point k-mesh for the optics, 143 bands, k·p interpolation between the k-points, spin-polarised): 2.8 min on 4 vCPUs (AMD EPYC)."]}}